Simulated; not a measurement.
{"material": "Ti₂N on AlGaN₂(10-10)", "family": "contacts to nitride semiconductors", "design": {"semiconductor": "AlGaN2", "face": "(10-10)", "contact": "Ti2N"}, "name": "Ti₂N on AlGaN₂(10-10)", "semiconductor": "AlGaN2", "semiconductor_face": "(10-10)", "contact": "Ti2N", "contact_structure": "relaxed from COD 1100031", "contact_space_group": "P4_2/mnm", "spin": "none, so any magnetic order is left out", "terminating_element": null, "segregated_element": null, "method": "Periodic cells of alternating semiconductor and contact, each with two interfaces and its own orientation of the contact, which takes the strain. The learned potential PET-MAD chose each cell's endings and arrangement. Our DFT code then relaxed all but the semiconductor's middle in r²SCAN (PAW, 480 eV). A barrier joins r²SCAN's Fermi level to the bulk's HSE06 band edges through the electrostatic potential in that middle, with spin–orbit coupling in the valence edge. It is the named face's, and the interface energy is the mean of that face's and the opposite one's. The interface energy is against the bulk semiconductor and the strained contact, whose strain energy is the learned potential's, at the chemical potentials given, which are in the middle of any range that is left free, and against the pure element for any added atoms. That with no reservoir has each cell at the potentials that favour it least, of those that the two crystals allow with the difference between the two mixed elements held as given. A relaxation has settled once its forces are under 0.12 eV/Å and the next step promises under 0.03 eV, or once they are under 0.35 eV/Å and two steps have gained under 0.03 eV.", "check_against_measurements": {"summary": "This method failed its comparison with measurements on such contacts. Against published electron barriers of 13 contacts on GaN and AlN, it was 1.16 eV off (root mean square), though studies of n-type and p-type layers differ by more than that among themselves. Within one study, the difference between two contacts was 1.00 eV off, which is worse than the 0.42 eV of predicting none. AlGaN₂, BN, most compounds and interface energies are unchecked. That comparison came before the search was made to favour stoichiometric faces, and a rerun of most of its cases was still worse than predicting none. The calculated gaps of GaN and AlN are 3.15 and 5.61 eV, against a measured 3.43 (Liu et al., MRS Proceedings) and 6.02 (Physical Review B 82, 075208, 2010). So these values are this method's, and aren't known to be a real contact's.", "properties": {}}, "notes": ["this face is nonpolar, but the ordered crystal's two sides differ, so the barrier is one side's, and is rough, as the potential's slope in the semiconductor's middle is followed in a straight line to the face", "every interface is clean and at 0 K; the search lets the outer 3 to 4 Å of each crystal mix, which for a reactive metal can take up most or all of the contact, as that may be only 11 Å thick", "the search is short and can miss the lowest arrangement, and the barriers have no image lowering or band bending", "the k-mesh is shifted to leave out the zone's centre, so states at a band's very edge aren't sampled; a negative barrier means that the Fermi level lies in the band, and its size is rough", "VASP supplied the band edges' small steps from the k-mesh to the true extrema, and the spin–orbit shift", "the two mixed elements' chemical potentials differ as the energies of formation of AlN and GaN do, or as nearly as the contact allows", "AlGaN₂ is an ordered crystal, which stands for the alloy with equal parts"], "caution": "Some of these results are doubtful; see the notes after them.", "electron_barrier_eV": 1.78, "hole_barrier_eV": 2.41, "hse06_band_gap_eV": 4.18, "interface_energy_J_per_m2": -1.39, "interface_energy_with_no_reservoir_J_per_m2": -0.43, "values_are": "means over the cells", "cells_without_a_result": 0, "barrier_standard_error_eV": 0.27, "barrier_standard_error_is": "from the 0.27 eV by which such a contact's cells usually scatter", "chemical_potentials_against_the_elements_eV": {"Al": -2.6, "Ga": -0.65, "N": -0.65, "Ti": -1.88}, "cells": [{"contact_face": "(100)", "contact_strains_percent": [4.1, 3.3], "area_angstrom2": 32.1, "formula": "Al18Ga18N52Ti20", "electron_barrier_eV": 1.78, "hole_barrier_eV": 2.41, "interface_energy_J_per_m2": -1.39, "rough_electron_barrier_at_the_opposite_face_eV": 1.72, "k_mesh": [6, 6, 1], "largest_force_eV_per_angstrom": 0.012, "relaxation_settled": true, "thickest_mixed_layer_angstrom": 0.0, "contact_atoms": 32, "contact_atoms_over_3.6_angstrom_from_the_semiconductors": 12, "structure_from_the_learned_potential": {"lattice_angstrom": [[3.145, 5.098, 0.0], [-3.145, 5.098, 0.0], [-0.001, -0.027, 37.37]], "species": ["N", "N", "N", "N", "Ti", "Ti", "Ti", "Ti", "N", "N", "N", "N", "Al", "Al", "Ga", "Ga", "N", "N", "N", "N", "Al", "Al", "Ga", "Ga", "N", "N", "Al", "N", "Al", "N", "Ga", "N", "Ga", "N", "Al", "N", "Al", "N", "Ga", "N", "Ga", "N", "Al", "N", "Al", "N", "Ga", "N", "Ga", "N", "Al", "N", "Al", "N", "Ga", "N", "Ga", "N", "Al", "N", "Al", "N", "Ga", "N", "Ga", "N", "N", "N", "Al", "Al", "Ga", "Ga", "N", "N", "N", "N", "Al", "Al", "Ga", "Ga", "N", "N", "N", "N", "Ti", "Ti", "Ti", "Ti", "N", "N", "N", "N", "Ti", "Ti", "Ti", "Ti", "N", "N", "Ti", "Ti", "Ti", "Ti", "N", "N", "Ti", "Ti", "Ti", "Ti"], "cartesian_positions_angstrom": [[-0.001, 9.446, -15.088], [-0.001, 4.349, -15.088], [-1.577, 6.95, -14.945], [1.57, 6.95, -14.945], [1.57, 5.322, -13.981], [-1.575, 5.322, -13.981], [-0.001, 2.645, -13.496], [-0.001, 7.745, -13.49], [-0.0, 0.794, -12.863], [-0.0, 5.893, -12.862], [-0.001, 3.252, -11.518], [-0.001, 8.35, -11.517], [0.0, 10.219, -11.198], [0.0, 5.121, -11.198], [1.573, 7.658, -10.53], [-1.574, 7.658, -10.53], [-1.572, 5.697, -10.351], [1.573, 5.697, -10.351], [1.572, 3.21, -8.691], [-1.574, 3.21, -8.692], [-1.572, 5.104, -8.561], [1.573, 5.104, -8.561], [-0.0, 7.644, -7.744], [-0.0, 2.546, -7.743], [-0.0, 5.679, -7.689], [-0.0, 0.582, -7.689], [0.001, 5.104, -5.879], [-0.0, 3.21, -5.925], [0.001, 0.007, -5.879], [-0.0, 8.307, -5.925], [-1.573, 2.55, -4.994], [1.573, 5.681, -4.994], [1.573, 2.55, -4.994], [-1.573, 5.681, -4.994], [1.573, 5.109, -3.178], [1.573, 3.217, -3.178], [-1.573, 5.109, -3.178], [-1.573, 3.217, -3.178], [0.0, 2.55, -2.27], [0.0, 0.584, -2.27], [0.0, 7.647, -2.27], [0.0, 5.681, -2.27], [0.0, 0.012, -0.454], [0.0, 8.314, -0.454], [0.0, 5.109, -0.454], [0.0, 3.217, -0.454], [1.573, 2.55, 0.454], [-1.573, 5.681, 0.454], [-1.573, 2.55, 0.454], [1.573, 5.681, 0.454], [-1.573, 5.109, 2.27], [-1.573, 3.217, 2.27], [1.573, 5.109, 2.27], [1.573, 3.217, 2.27], [0.0, 7.647, 3.178], [0.0, 5.681, 3.178], [0.0, 2.55, 3.178], [0.0, 0.584, 3.178], [0.0, 5.109, 4.994], [0.0, 3.217, 4.994], [0.0, 0.012, 4.994], [0.0, 8.314, 4.994], [-1.573, 2.548, 5.882], [1.572, 5.683, 5.919], [1.573, 2.548, 5.882], [-1.573, 5.683, 5.919], [1.573, 3.214, 7.699], [-1.573, 3.214, 7.699], [1.574, 5.106, 7.734], [-1.572, 5.106, 7.734], [0.0, 2.542, 8.57], [0.0, 7.64, 8.57], [0.0, 0.581, 8.673], [0.0, 5.679, 8.673], [-0.0, 3.215, 10.38], [0.0, 8.312, 10.38], [0.002, 10.201, 10.5], [0.002, 5.103, 10.5], [-1.572, 7.633, 11.221], [1.573, 7.632, 11.221], [-1.572, 5.696, 11.455], [1.574, 5.696, 11.456], [-1.576, 3.307, 12.949], [1.57, 3.306, 12.95], [-1.573, 5.164, 13.495], [1.572, 5.162, 13.501], [-0.004, 2.737, 14.061], [-0.003, 7.835, 14.061], [-0.004, 4.371, 15.01], [-0.006, 9.468, 15.01], [1.571, 6.863, 15.163], [-1.574, 6.863, 15.163], [-0.002, 0.899, 16.241], [-0.002, 5.996, 16.241], [1.57, 3.542, 16.363], [-1.576, 3.543, 16.363], [-0.002, 4.355, 17.625], [-0.002, 9.453, 17.625], [-1.574, 5.249, 18.643], [1.571, 5.249, 18.643], [-0.002, 2.7, 18.798], [-0.002, 7.797, 18.798], [-1.575, 6.907, 19.814], [1.57, 6.907, 19.814], [-0.001, 0.994, 21.08], [-0.001, 6.092, 21.08], [1.571, 3.453, 21.195], [-1.575, 3.453, 21.195]]}, "structure_relaxed_in_r2scan": {"lattice_angstrom": [[3.145, 5.098, 0.0], [-3.145, 5.098, 0.0], [-0.001, -0.017, 37.411]], "species": ["N", "N", "N", "N", "Ti", "Ti", "Ti", "Ti", "N", "N", "N", "N", "Al", "Al", "Ga", "Ga", "N", "N", "N", "N", "Al", "Al", "Ga", "Ga", "N", "N", "Al", "N", "Al", "N", "Ga", "N", "Ga", "N", "Al", "N", "Al", "N", "Ga", "N", "Ga", "N", "Al", "N", "Al", "N", "Ga", "N", "Ga", "N", "Al", "N", "Al", "N", "Ga", "N", "Ga", "N", "Al", "N", "Al", "N", "Ga", "N", "Ga", "N", "N", "N", "Al", "Al", "Ga", "Ga", "N", "N", "N", "N", "Al", "Al", "Ga", "Ga", "N", "N", "N", "N", "Ti", "Ti", "Ti", "Ti", "N", "N", "N", "N", "Ti", "Ti", "Ti", "Ti", "N", "N", "Ti", "Ti", "Ti", "Ti", "N", "N", "Ti", "Ti", "Ti", "Ti"], "cartesian_positions_angstrom": [[-0.0, 9.404, -15.072], [-0.0, 4.307, -15.072], [-1.573, 6.922, -14.954], [1.573, 6.922, -14.954], [1.572, 5.292, -13.991], [-1.573, 5.292, -13.991], [-0.0, 2.657, -13.5], [-0.0, 7.755, -13.499], [-0.0, 0.803, -12.87], [-0.0, 5.9, -12.87], [0.0, 3.253, -11.496], [0.0, 8.35, -11.496], [-0.0, 10.22, -11.212], [-0.0, 5.123, -11.212], [1.573, 7.661, -10.542], [-1.573, 7.661, -10.542], [-1.573, 5.705, -10.348], [1.573, 5.705, -10.348], [1.573, 3.216, -8.679], [-1.573, 3.216, -8.679], [-1.573, 5.112, -8.572], [1.573, 5.112, -8.572], [-0.0, 7.648, -7.749], [-0.0, 2.55, -7.749], [-0.0, 5.686, -7.684], [-0.0, 0.588, -7.684], [-0.0, 5.105, -5.887], [-0.0, 3.21, -5.917], [-0.0, 0.008, -5.887], [-0.0, 8.307, -5.917], [-1.573, 2.55, -4.994], [1.573, 5.681, -4.994], [1.573, 2.55, -4.994], [-1.573, 5.681, -4.994], [1.573, 5.109, -3.178], [1.573, 3.217, -3.178], [-1.573, 5.109, -3.178], [-1.573, 3.217, -3.178], [0.0, 2.55, -2.27], [0.0, 0.584, -2.27], [0.0, 7.647, -2.27], [0.0, 5.681, -2.27], [0.0, 0.012, -0.454], [0.0, 8.314, -0.454], [0.0, 5.109, -0.454], [0.0, 3.217, -0.454], [1.573, 2.55, 0.454], [-1.573, 5.681, 0.454], [-1.573, 2.55, 0.454], [1.573, 5.681, 0.454], [-1.573, 5.109, 2.27], [-1.573, 3.217, 2.27], [1.573, 5.109, 2.27], [1.573, 3.217, 2.27], [0.0, 7.647, 3.178], [0.0, 5.681, 3.178], [0.0, 2.55, 3.178], [0.0, 0.584, 3.178], [0.0, 5.109, 4.994], [0.0, 3.217, 4.994], [0.0, 0.012, 4.994], [0.0, 8.314, 4.994], [-1.573, 2.549, 5.89], [1.573, 5.685, 5.911], [1.573, 2.549, 5.89], [-1.573, 5.685, 5.911], [1.573, 3.215, 7.694], [-1.573, 3.215, 7.694], [1.573, 5.108, 7.739], [-1.573, 5.108, 7.739], [-0.0, 2.546, 8.582], [-0.0, 7.643, 8.582], [-0.0, 0.585, 8.663], [-0.0, 5.683, 8.663], [-0.0, 3.219, 10.375], [-0.0, 8.316, 10.375], [-0.0, 10.203, 10.515], [-0.0, 5.105, 10.515], [-1.573, 7.63, 11.236], [1.572, 7.63, 11.236], [-1.573, 5.697, 11.442], [1.572, 5.697, 11.442], [-1.573, 3.328, 12.948], [1.572, 3.328, 12.948], [-1.573, 5.188, 13.509], [1.572, 5.188, 13.51], [-0.001, 2.727, 14.062], [-0.0, 7.824, 14.062], [-0.0, 4.354, 15.016], [-0.001, 9.452, 15.016], [1.572, 6.831, 15.132], [-1.573, 6.831, 15.132], [-0.001, 0.862, 16.219], [-0.001, 5.96, 16.219], [1.572, 3.503, 16.374], [-1.573, 3.504, 16.374], [-0.001, 4.322, 17.62], [-0.001, 9.419, 17.62], [-1.574, 5.258, 18.61], [1.572, 5.258, 18.61], [-0.001, 2.709, 18.862], [-0.001, 7.807, 18.862], [-1.573, 6.869, 19.851], [1.572, 6.869, 19.851], [-0.001, 0.956, 21.102], [-0.001, 6.054, 21.102], [1.572, 3.416, 21.247], [-1.574, 3.416, 21.247]]}}], "notes_on_the_results": {"notes": ["a negative interface energy may mean that the two crystals gain by reacting, or may come from where a free chemical potential was put in its range. The barrier is that of the arrangements found, and another search could give a different one", "the search could add or remove atoms at the chemical potentials given, as if from a reservoir, and the interface energy includes what that gained; had the two crystals been their only source, with pure elements left over or the alloy's proportions shifted, the same cells would give −0.43 J/m², or less if those elements reacted in turn"]}, "run_times": ["structure search with the learned potential PET-MAD, 2 runs (108 to 177 atoms): 464 to 1,095 s each on 16 vCPUs (AMD EPYC, Intel Xeon).", "r²SCAN relaxation in our DFT code (108 atoms): 576 s on 16 vCPUs (Intel Xeon).", "r²SCAN single point in our DFT code (108 atoms): 250 s on 16 vCPUs (AMD EPYC)."]}